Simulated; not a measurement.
{"material": "amorphous SiO₂/largely crystalline HfO₂ with an oxide layer of 75% Ce and 25% Sr", "family": "dipole layers between amorphous silica and largely crystalline hafnia", "design": {"dopant": "Sr", "codopant": "Ce", "share": 75}, "added_cations_1e14_per_cm2": {"Ce": 5.44, "Sr": 1.81}, "method": "Learned potentials made this structure. NEP89 quenched the two films, and PET-MAD relaxed them, and then, with every mass set to 25 u, melted the middle of the stack at 5000 K, held it at 3200 K for 4.5 ps, cooled it to 1400 K in 9 ps and then to 100 K, and relaxed it. r²SCAN at 500 eV (PAW, Γ point, dipole correction) then relaxed it for up to 12 steps, towards 0.12 eV/Å. Atoms tagged 0 stayed where the potentials put them, and those tagged 2 moved as one body. The undoped stacks' and crystalline oxides' values were calculated beforehand in the DFT code, with the same PAW files. A threshold shift is the vacuum step of a blank, which is the same stack with a layer of HfO₂, less this stack's.", "check_against_measurements": "This method missed its check: for six elements, differences between mean shifts were 0.32 V off, where 0.25 was allowed and predicting no change gives 0.44. That supports a large change's direction, and not its size. The other quantities are unchecked. No measured shift was compared for Ce. Measured with Sr alone, in other stacks: the most negative of five caps of unknown dose (Kirsch et al., Applied Physics Letters, 2008), whose shifts were 0.25 to 0.6 V in size (Sivasubramani et al., VLSI Symposium 2007).", "limits": "There is no silicon channel, gate metal or fixed charge, and the layer was put at the interface by hand. The potentials have no explicit long-range electrostatics. PET-MAD's energies favour large dipoles more than r²SCAN's do, so it probably exaggerates differences between layers. The slab's free faces can set its gap. The melt's height is fixed by an assumed volume for each oxide, which the added thickness mostly repeats.", "note": "This is one small glass. Its step scatters from glass to glass by 0.6 to 1.2 V, depending on the layer, so only the mean of many is a prediction. A state's shares are as the DFT code divides it among the atoms, and another division would give other shares.", "zero_of_the_shifts": "The blank only adds HfO₂ to HfO₂, which should shift nothing, yet its vacuum step lies 0.26 ± 0.05 V from that of the stack with no layer, for an unknown cause. So the zero of these shifts is unsure by about that much, and those from the blank were mostly more negative than the measured ones.", "threshold_shift_of_all_cells_V": {"mean": -0.599, "standard_error": 0.063, "cells": 122, "mean_from_the_stack_with_no_layer": -0.347}, "r2SCAN": {"vacuum_step_hafnia_less_silica_eV": -0.923, "slab_gap_eV": 1.554, "highest_filled_state_shares": {"Si": 0.0, "O": 0.95, "Hf": 0.04, "Ce": 0.0, "Sr": 0.0}, "lowest_empty_state_shares": {"Si": 0.0, "O": 0.04, "Hf": 0.0, "Ce": 0.96, "Sr": 0.0}, "threshold_shift_V": -1.098, "largest_force_left_eV_per_angstrom": 0.074, "dopants": {"Ce": {"effective_coordination_number": 4.85, "oxygen_bond_angstrom": 2.218, "share_of_its_oxygens_on_Si": 0.45, "share_of_its_oxygens_on_Hf": 0.41}, "Sr": {"effective_coordination_number": 5.56, "oxygen_bond_angstrom": 2.593, "share_of_its_oxygens_on_Si": 0.75, "share_of_its_oxygens_on_Hf": 0.25}}, "Si_O_Si_bridges": 39, "oxygens_on_one_Si": 18, "O_O_bonds": 0}, "structure_from_the_learned_potentials": {"cell_angstrom": [10.5, 10.5, 29.0], "elements": "Si O O Si O O Si O O O O O O O O O O O Si Si O Si O O O O Si Si O O Si O O Si Si O Si O Si Si O O O O Si Si O O O O O O O Si Si O O O Si Si Si O O Si O O O Si O O O Si O Hf Hf O Hf O O O Hf O O Hf O O O O O O Hf Hf Hf O O O O Hf O Hf Hf O O Hf Hf O O Hf O Hf Hf O Hf O Hf O Hf O O O O O Hf O O Hf O O O Hf O O O O O O O O O O O Hf O Hf O O Ce Ce O O O O O Ce O O O O Ce Ce Sr O O Sr Ce O", "tags": "1101100101110010011011110110010001000101000001111001001000110110100010101112221221122122211212112222111212211222211211112211221211212112212211121111111111111111111111", "positions_angstrom": [[3.854, 8.195, 10.466], [3.485, 6.822, 9.581], [6.627, 9.704, 5.206], [6.85, 0.006, 11.197], [7.142, 6.568, 12.502], [6.718, 4.893, 7.399], [4.509, 2.993, 8.113], [5.875, 2.908, 8.944], [7.6, 8.615, 7.497], [7.988, 1.107, 11.434], [5.6, 4.075, 12.275], [9.7, 0.563, 15.346], [5.556, 5.339, 5.062], [1.045, 4.351, 5.723], [4.029, 9.543, 9.553], [8.348, 3.036, 8.063], [1.243, 9.675, 5.336], [7.457, 4.586, 10.032], [0.343, 5.974, 10.899], [0.204, 8.68, 6.113], [5.214, 7.83, 11.308], [3.415, 1.931, 14.41], [2.812, 1.655, 15.892], [0.347, 7.24, 9.853], [4.457, 6.346, 7.182], [6.742, 10.09, 9.621], [5.56, 3.994, 13.912], [7.862, 9.688, 6.282], [9.864, 2.401, 6.026], [0.964, 4.639, 10.142], [4.021, 10.445, 8.222], [7.293, 3.114, 5.614], [2.915, 6.08, 5.089], [0.856, 3.057, 9.699], [3.371, 5.82, 8.244], [4.822, 3.277, 6.533], [7.117, 3.914, 8.643], [9.147, 9.267, 9.613], [1.555, 5.878, 5.978], [6.832, 7.652, 11.396], [3.652, 4.265, 8.662], [3.831, 10.454, 5.102], [1.917, 5.953, 7.56], [3.85, 1.557, 8.312], [6.113, 4.17, 6.061], [9.345, 1.979, 11.64], [7.291, 7.484, 9.848], [9.432, 5.712, 11.578], [4.953, 2.547, 14.392], [1.891, 1.73, 5.955], [5.171, 9.845, 7.24], [2.029, 2.28, 10.501], [8.015, 0.734, 6.771], [0.844, 2.901, 6.459], [4.324, 6.538, 15.204], [9.223, 9.119, 5.604], [2.683, 10.059, 7.386], [0.941, 3.118, 8.073], [0.158, 8.766, 9.324], [7.688, 8.864, 9.082], [2.395, 0.167, 5.9], [1.492, 6.209, 12.042], [5.794, 7.129, 15.533], [8.362, 2.306, 6.592], [1.096, 9.826, 10.076], [4.749, 7.971, 5.183], [0.517, 7.113, 5.721], [4.431, 6.442, 5.568], [7.422, 9.101, 11.936], [0.293, 8.938, 7.72], [9.938, 2.433, 10.203], [5.069, 9.499, 5.641], [10.101, 9.083, 18.421], [6.174, 1.957, 19.747], [8.993, 0.464, 18.737], [3.722, 9.087, 22.118], [4.84, 7.339, 22.407], [6.204, 0.336, 23.88], [10.35, 0.345, 20.286], [3.721, 5.592, 22.119], [4.837, 0.338, 22.405], [7.538, 9.775, 17.93], [5.198, 8.813, 18.078], [7.503, 9.081, 23.508], [3.722, 2.09, 22.117], [10.367, 7.303, 20.3], [8.972, 5.585, 22.119], [6.249, 2.082, 21.921], [8.647, 0.332, 23.93], [7.144, 9.508, 14.657], [9.106, 7.192, 18.633], [2.254, 9.086, 23.512], [1.178, 5.474, 19.857], [3.398, 3.84, 23.931], [10.392, 1.058, 12.468], [5.103, 1.672, 18.08], [8.647, 3.83, 23.929], [4.837, 3.84, 22.405], [8.652, 7.334, 23.936], [7.5, 2.081, 23.506], [7.675, 4.678, 11.988], [7.608, 0.326, 20.183], [2.24, 3.822, 19.542], [2.252, 2.088, 23.507], [3.813, 7.31, 18.285], [0.956, 3.838, 23.881], [8.974, 9.081, 22.118], [1.225, 9.116, 19.618], [5.072, 5.79, 18.236], [10.091, 7.333, 22.41], [10.087, 3.833, 22.406], [1.003, 9.077, 21.928], [7.502, 5.582, 23.508], [7.88, 2.319, 18.65], [6.347, 9.206, 19.793], [3.404, 7.34, 23.938], [1.2, 2.154, 19.826], [10.475, 5.632, 18.242], [3.65, 7.51, 14.056], [5.038, 0.27, 20.288], [6.25, 9.08, 21.924], [6.21, 7.334, 23.881], [6.615, 8.776, 16.416], [2.48, 8.993, 17.968], [6.206, 3.836, 23.879], [2.252, 5.588, 23.511], [8.947, 3.211, 12.585], [0.999, 2.082, 21.923], [8.202, 7.336, 16.802], [9.233, 3.813, 18.297], [6.25, 5.583, 21.923], [0.912, 9.264, 13.31], [1.0, 5.582, 21.925], [5.504, 3.816, 20.256], [10.442, 2.041, 18.217], [3.398, 0.339, 23.93], [8.971, 2.081, 22.115], [7.536, 7.55, 19.79], [0.96, 7.333, 23.886], [0.956, 0.338, 23.88], [2.321, 7.123, 19.638], [6.222, 5.707, 19.774], [5.021, 7.423, 20.283], [10.088, 0.332, 22.406], [7.107, 4.424, 14.218], [10.231, 3.822, 20.262], [1.265, 7.224, 13.956], [3.688, 0.332, 17.534], [4.846, 9.821, 15.737], [3.265, 6.642, 16.426], [4.47, 5.059, 14.525], [3.408, 0.461, 13.617], [2.256, 0.512, 19.439], [4.961, 9.395, 13.641], [0.276, 5.444, 14.668], [9.63, 7.721, 14.419], [2.972, 8.738, 11.697], [9.12, 4.06, 16.347], [1.903, 0.221, 11.803], [9.267, 9.883, 13.91], [0.343, 2.769, 14.991], [5.477, 0.286, 11.937], [7.976, 5.252, 18.902], [3.124, 4.251, 11.694], [8.705, 5.856, 15.186], [2.396, 2.82, 13.526]]}, "structure_after_r2SCAN": {"cell_angstrom": [10.5, 10.5, 29.0], "elements": "Si O O Si O O Si O O O O O O O O O O O Si Si O Si O O O O Si Si O O Si O O Si Si O Si O Si Si O O O O Si Si O O O O O O O Si Si O O O Si Si Si O O Si O O O Si O O O Si O Hf Hf O Hf O O O Hf O O Hf O O O O O O Hf Hf Hf O O O O Hf O Hf Hf O O Hf Hf O O Hf O Hf Hf O Hf O Hf O Hf O O O O O Hf O O Hf O O O Hf O O O O O O O O O O O Hf O Hf O O Ce Ce O O O O O Ce O O O O Ce Ce Sr O O Sr Ce O", "tags": "1101100101110010011011110110010001000101000001111001001000110110100010101112221221122122211212112222111212211222211211112211221211212112212211121111111111111111111111", "positions_angstrom": [[3.796, 8.208, 10.469], [3.47, 6.808, 9.596], [6.627, 9.704, 5.206], [6.787, 0.121, 11.135], [7.143, 6.692, 12.514], [6.718, 4.893, 7.399], [4.509, 2.993, 8.113], [5.874, 2.914, 8.95], [7.6, 8.615, 7.497], [7.942, 1.197, 11.404], [5.544, 4.244, 12.226], [9.622, 0.761, 15.37], [5.556, 5.339, 5.062], [1.045, 4.351, 5.723], [4.034, 9.52, 9.529], [8.348, 3.036, 8.063], [1.243, 9.675, 5.336], [7.455, 4.625, 10.014], [0.321, 6.042, 10.889], [0.204, 8.68, 6.113], [5.133, 7.874, 11.362], [3.342, 2.118, 14.351], [2.736, 1.835, 15.829], [0.343, 7.311, 9.855], [4.457, 6.346, 7.182], [6.728, 10.181, 9.564], [5.496, 4.171, 13.864], [7.862, 9.688, 6.282], [9.864, 2.401, 6.026], [0.898, 4.71, 10.102], [4.021, 10.445, 8.222], [7.293, 3.114, 5.614], [2.915, 6.08, 5.089], [0.82, 3.12, 9.69], [3.371, 5.82, 8.244], [4.822, 3.277, 6.533], [7.117, 3.914, 8.643], [9.107, 9.289, 9.612], [1.555, 5.878, 5.978], [6.755, 7.756, 11.415], [3.652, 4.265, 8.662], [3.831, 10.454, 5.102], [1.917, 5.953, 7.56], [3.85, 1.557, 8.312], [6.113, 4.17, 6.061], [9.287, 2.082, 11.62], [7.191, 7.565, 9.865], [9.408, 5.822, 11.586], [4.883, 2.725, 14.342], [1.891, 1.73, 5.955], [5.171, 9.845, 7.24], [1.993, 2.365, 10.505], [8.015, 0.734, 6.771], [0.844, 2.901, 6.459], [4.249, 6.731, 15.123], [9.223, 9.119, 5.604], [2.683, 10.059, 7.386], [0.941, 3.118, 8.073], [0.126, 8.826, 9.317], [7.645, 8.912, 9.075], [2.395, 0.167, 5.9], [1.482, 6.263, 12.016], [5.714, 7.361, 15.392], [8.362, 2.306, 6.592], [1.033, 9.935, 10.033], [4.749, 7.971, 5.183], [0.517, 7.113, 5.721], [4.431, 6.442, 5.568], [7.312, 9.225, 11.921], [0.293, 8.938, 7.72], [9.902, 2.504, 10.19], [5.069, 9.499, 5.641], [10.038, 9.314, 18.288], [6.104, 2.207, 19.612], [8.924, 0.706, 18.595], [3.652, 9.328, 21.986], [4.769, 7.579, 22.275], [6.134, 0.576, 23.747], [10.277, 0.585, 20.144], [3.65, 5.833, 21.986], [4.767, 0.578, 22.272], [7.48, 10.002, 17.801], [5.13, 9.052, 17.958], [7.433, 9.322, 23.376], [3.652, 2.33, 21.984], [10.293, 7.55, 20.167], [8.902, 5.825, 21.987], [6.178, 2.322, 21.789], [8.577, 0.572, 23.798], [7.082, 9.732, 14.592], [9.03, 7.429, 18.523], [2.184, 9.326, 23.38], [1.094, 5.707, 19.724], [3.328, 4.08, 23.799], [10.334, 1.189, 12.471], [5.071, 1.944, 17.93], [8.577, 4.07, 23.796], [4.767, 4.081, 22.272], [8.582, 7.574, 23.804], [7.429, 2.321, 23.373], [7.639, 4.798, 11.952], [7.542, 0.559, 20.046], [2.146, 4.06, 19.371], [2.182, 2.328, 23.375], [3.753, 7.539, 18.202], [0.886, 4.079, 23.748], [8.904, 9.322, 21.986], [1.135, 9.349, 19.507], [5.065, 6.061, 18.07], [10.021, 7.574, 22.278], [10.017, 4.073, 22.273], [0.933, 9.317, 21.795], [7.432, 5.823, 23.376], [7.815, 2.564, 18.545], [6.282, 9.448, 19.679], [3.333, 7.581, 23.806], [1.116, 2.398, 19.699], [10.389, 5.879, 18.105], [3.567, 7.689, 13.974], [4.958, 0.51, 20.127], [6.18, 9.32, 21.791], [6.14, 7.574, 23.749], [6.551, 8.973, 16.345], [2.428, 9.219, 17.9], [6.136, 4.077, 23.747], [2.181, 5.829, 23.378], [8.872, 3.32, 12.552], [0.928, 2.322, 21.791], [8.114, 7.558, 16.683], [9.151, 4.047, 18.195], [6.18, 5.824, 21.79], [0.878, 9.442, 13.294], [0.93, 5.822, 21.793], [5.426, 4.058, 20.119], [10.372, 2.287, 18.078], [3.328, 0.58, 23.797], [8.901, 2.321, 21.983], [7.457, 7.787, 19.668], [0.89, 7.573, 23.754], [0.886, 0.578, 23.748], [2.249, 7.332, 19.529], [6.156, 5.942, 19.644], [4.933, 7.662, 20.143], [10.018, 0.573, 22.273], [7.043, 4.565, 14.182], [10.153, 4.063, 20.128], [1.229, 7.382, 13.884], [3.646, 0.561, 17.494], [4.77, 10.033, 15.635], [3.186, 6.848, 16.339], [4.409, 5.247, 14.464], [3.353, 0.661, 13.535], [2.183, 0.768, 19.31], [4.911, 9.583, 13.603], [0.196, 5.618, 14.586], [9.589, 7.903, 14.344], [2.863, 8.794, 11.634], [9.046, 4.277, 16.242], [1.841, 0.314, 11.773], [9.22, 10.06, 13.926], [0.291, 2.95, 14.963], [5.396, 0.428, 11.83], [7.907, 5.493, 18.781], [3.11, 4.359, 11.618], [8.635, 6.042, 15.086], [2.328, 3.028, 13.491]]}, "run_times": ["melt and quench of 2 cells with the learned potential PET-MAD, 64 runs (166 atoms): 2,033 to 5,588 s each on 4 vCPUs (AMD EPYC, Intel Xeon).", "r²SCAN relaxation, 128 runs (166 atoms): 487 to 14,001 s each on 16 vCPUs (AMD EPYC, Intel Xeon).", "HSE06 single point, 4 runs (166 atoms): 531 to 1,068 s each on 16 vCPUs (AMD EPYC, Intel Xeon)."]}